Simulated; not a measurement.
{"formula": "SrPtO3", "space_group": "Cmcm", "property": "band gap", "method": {"name": "HSE06, without phonons or spin–orbit coupling, but for the values that name the coupling", "program": "dft", "known_error": "We have no test on such crystals, and in our tests on nine compounds of Pd, Pt or Ir without moments, none an oxide, fluoride or chloride, HSE06 missed the measured gap by 0.3 eV on average, either way."}, "notes": ["If this gap lies between the filled and the empty d levels of Pt, excitations within that shell can absorb light far below it.", "HSE06's band edges were sought on its k-mesh, at points where the ground state's bands lie at or near their edges, and where its own levels pointed to a narrower gap. So a place that symmetry doesn't fix is usually taken from those bands, and is only rough.", "The change that spin–orbit coupling makes to the gap is from HSE06 made self-consistent with it.", "Coordinates of k are in the reciprocal axes of the conventional cell."], "structure": {"cell": {"a": 3.206, "b": 10.28, "c": 7.56}, "sites": [["Sr", "4c", 0, 0.2483, 0.25], ["Pt", "4a", 0, 0, 0], ["O", "4c", 0, 0.9275, 0.25], ["O", "8f", 0, 0.3786, 0.5436]], "relaxed_in": "r²SCAN", "starting_structure": "a calculated one from the Open Quantum Materials Database"}, "values": {"band_gap_eV": 2.81, "gap_type": "indirect, but nearly direct", "valence_top_at": "near k = (0, 0.5, 0)", "conduction_bottom_at": "zone-boundary point k = (0, 1, 0)", "least_direct_gap_eV": 2.82, "least_direct_gap_at": "zone-boundary point k = (0, 1, 0)", "band_gap_with_spin_orbit_eV": 2.86, "least_direct_gap_with_spin_orbit_eV": 2.87}, "ground_state": {"method": "r²SCAN", "program": "dft", "energy_above_hull_meV_per_atom": 0, "band_gap_eV": 1.38, "band_gap_with_spin_orbit_eV": 1.44, "magnetic_order": "none"}, "run_times": {"this_property": ["HSE06 single point with band energies, 2 runs (10 atoms): 11 s (45 k-points, bands at 4 k-points) and 31 s (144 k-points, bands at 5 k-points) on 16 vCPUs (AMD EPYC).", "HSE06+SOC single point with band energies (10 atoms, 45 k-points, bands at 4 k-points): 65 s on 16 vCPUs (AMD EPYC).", "Together these used 29 vCPU-minutes."]}}